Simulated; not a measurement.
{"formula": "Cr3(PO4)2", "space_group": "P2_1/c", "property": "vacancy", "of": {"defect": "P vacancy", "charge": 0}, "method": {"name": "r²SCAN+U (U = 1 eV on Cr) supercell, relaxed in a fixed cell", "program": "dft", "known_error": ""}, "notes": ["It is in an antiferromagnetic supercell of 104 atoms that repeats every 11.5 Å.", "No start put an electron or a hole on a chosen atom, so a lower state in which one is trapped may have been missed.", "Only the neutral defect was calculated, though in a crystal with a gap a charged one may cost less.", "The remaining notes are on the crystal's structure and ground state.", "In our tests on oxides, the gap in r²SCAN with a U missed measured ones by 0.5 eV on average, and was about as often too wide as too narrow.", "r²SCAN+U can choose the wrong magnetic order, or give one to a crystal that really has none."], "caution": "Some of these results are doubtful; see the notes after them.", "structure": {"cell": {"a": 4.97, "b": 9.514, "c": 8.099, "beta": 126.84}, "sites": [["Cr", "2a", 0, 0, 0], ["Cr", "4e", 0.2042, 0.1217, 0.6505], ["P", "4e", 0.3421, 0.6814, 0.3496], ["O", "4e", 0.0971, 0.5842, 0.1629], ["O", "4e", 0.2171, 0.6696, 0.817], ["O", "4e", 0.3124, 0.1768, 0.1141], ["O", "4e", 0.3835, 0.6154, 0.5397]], "relaxed_in": "r²SCAN+U (U = 1 eV on Cr)", "starting_structure": "a calculated one from the Materials Project"}, "values": {"formation_energy_with_its_atom_put_in_its_element_eV": 5.76, "the_same_with_no_atom_moved_eV": 13.53, "element_as": "black P (space group Cmce; measured enthalpies usually start from red P or else from white P, which lies higher)", "change_of_net_moment_muB": 1.0}, "ground_state": {"method": "r²SCAN+U", "program": "dft", "energy_above_hull_meV_per_atom": 41, "magnetic_order": "antiferromagnetic"}, "notes_on_the_results": {"notes": ["A magnetic order or a slight distortion makes its P atoms unlike, and this is the cheapest that was calculated.", "Relaxing moves the nearest atoms: 4 O by 0.08 to 0.75 Å outwards. The distances that shorten by 0.4 Å or more, to under 3.6 Å, are 1 Cr–O from 2.65 to 1.88 Å, 1 Cr–O from 2.76 to 1.99 Å, 1 Cr–O from 3.43 to 2.00 Å, 1 Cr–O from 2.76 to 2.15 Å, 1 Cr–O from 2.76 to 2.25 Å, 2 Cr–Cr from 3.73 to 3.15 Å and 15 more, which may include new bonds. One further Cr atom moves by 1.4 Å.", "The crystal's gap in r²SCAN+U is 2.10 eV, and the vacancy leaves 4.0 empty states in it, about 1.1 eV above the valence band (from 0.8 to 1.3 eV in this cell), and 2.0 empty states in it, about 1.6 eV above the valence band. Further empty levels lie down to about 0.3 eV under the conduction band, and its filled levels lie up to about 0.3 eV above the valence band.", "A learned potential (PET-OMat) gave DFT its first guess, and found no other low minimum by pushing the atoms around this vacancy. Ten further starting structures for DFT, on one of the sites, had a new bond or two between the vacancy's anions, or one anion moved into the empty site. Those gave no clearly lower form. Also relaxed: P from the undistorted crystal, 1.32 eV higher (its largest move is O's 0.75 Å, its shortest new contact is Cr–O at 1.83 Å and its highest filled level lies about 0.4 eV above the valence band); P from a starting structure with bonded anions, 2.52 eV higher (its largest move is O's 1.76 Å and its shortest new contact is O–O at 1.44 Å); P from a starting structure with bonded anions, 3.11 eV higher (its largest move is O's 1.40 Å, its shortest new contact is O–O at 1.45 Å and its highest filled level lies about 0.4 eV above the valence band); P from a starting structure with bonded anions, 3.13 eV higher; P from a starting structure with bonded anions, 3.52 eV higher; P from a starting structure with an anion in the empty site, 4.16 eV higher; P from a starting structure with bonded anions, 5.25 eV higher; P from a starting structure with bonded anions, 5.41 eV higher. A further site was relaxed only with that potential, which can't rule out another P.", "The crystal lies above a mixture that has elemental P, so P's chemical potential in it may be above the element's, which would raise the energy by as much.", "The remaining notes are on the crystal's structure and ground state.", "The crystal's relaxation moved far from the starting structure."]}, "run_times": {"this_property": ["The learned potential PET-OMat, relaxations of a supercell with a vacancy (103 atoms, 2 defect positions): 6.8 min on 16 vCPUs (AMD EPYC).", "r²SCAN+U relaxation in a fixed cell, 13 runs (4 k-points, spin-polarised): from 1.8 min (104 atoms, 7 steps) to 9.1 min (103 atoms, 34 steps) on 16 vCPUs (AMD EPYC), summing to 50 min.", "r²SCAN+U single point, 4 runs (spin-polarised): from 15 s (52 atoms, 8 k-points) to 2.5 min (103 atoms, 16 k-points) on 16 vCPUs (AMD EPYC), summing to 4.7 min.", "Together these used 16 vCPU-hours.", "Its runs, timed or not, include those on the perfect crystal, but not any shared ones behind its element's energy."]}}